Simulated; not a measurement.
{"formula": "BaRuGa3", "space_group": "Cm", "property": "Bader charges", "method": {"name": "r²SCAN, with Bader's analysis of the density", "program": "our DFT code", "known_error": "In our tests on over 100 crystals, our DFT code's and VASP's mean charges of an element differed by 0.01 e in the median, and by about 0.3 e at most, in perchlorates, where our DFT code's match a calculation with all the electrons."}, "notes": ["Sites are numbered by element in the order of the structure's list, and are given only where an element's atoms differ by 0.05 e or more.", "A Bader charge is not an oxidation state: in a salt it's usually smaller, and in an alloy it also counts how the atoms share the space.", "Our own script averages the atoms' charges, and gives any maximum of the density on a bond between two like atoms of a non-metal or metalloid to those atoms.", "Electrons between the atoms, as in an electride, count as an atom's unless the density has a maximum there."], "structure": {"cell": {"a": 11.621, "b": 6.473, "c": 6.998, "beta": 121.57}, "sites": [["Ba", "2a", 0, 0, 0], ["Ba", "2a", 0.2579, 0, 0.6304], ["Ru", "2a", 0.4431, 0, 0.2875], ["Ru", "2a", 0.6164, 0, 0.8028], ["Ga", "2a", 0.5659, 0, 0.0979], ["Ga", "2a", 0.7003, 0, 0.5368], ["Ga", "4b", 0.2753, 0.259, 0.0807], ["Ga", "4b", 0.4713, 0.298, 0.5388]], "relaxed_in": "r²SCAN", "starting_structure": "a calculated one from the Alexandria database"}, "values": {"mean_charges_e": {"Ba": 1.16, "Ru": -0.89, "Ga": -0.09}, "charges_of_unlike_sites_e": {"Ga1": -0.06, "Ga2": -0.28, "Ga3": 0.04, "Ga4": -0.15}, "mean_basin_volumes_Å3": {"Ba": 27.2, "Ru": 22.1, "Ga": 20.9}}, "ground_state": {"method": "r²SCAN", "program": "our DFT code", "energy_above_hull_meV_per_atom": 67, "magnetic_order": "none"}, "notes_on_the_results": {"notes": ["The remaining notes are on the crystal's structure and ground state.", "The crystal lies 67 meV per atom above another structure of this formula, one from Alexandria in space group Pm-3m."]}, "run_times": {"this_property": ["Our DFT code, r²SCAN single point with Bader charges (10 atoms, 384 k-points): 37 s on 16 vCPUs (Intel Xeon)."]}}